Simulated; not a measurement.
{"formula": "In2Ge2O7", "space_group": "Fd-3m", "property": "point defect", "of": {"defect": "interstitial O"}, "method": {"name": "HSE06 supercell at one k-point, with the atoms held where r²SCAN left them after a search in PBEsol, and corrected for its size", "program": "VASP 6.6.1, with our DFT code for the band gap and the permittivities, and pydefect 0.10.1 for the correction", "known_error": "This sort of defect wasn't checked systematically, but donors' levels deeper than 0.1 eV were 0.3 eV from measured ones on average, and anion vacancies' 0.5 eV."}, "notes": ["Only its likeliest places were calculated, so a lower one may have been missed. Only the nearest neighbours are listed, so longer bonds may be left out.", "The remaining notes are on the crystal's structure and ground state.", "The gap of an oxide of Zn, Cd, In or tetravalent Sn in r²SCAN is often half the real one."], "caution": "Some of these results are doubtful; see the notes after them.", "values": {"host_band_gap_eV": 3.09, "stable_charges": [2, 0], "transition_levels": [{"charges": "+2/0", "above_valence_band_eV": 1.03, "below_conduction_band_eV": 2.06}]}, "structure": {"origin_choice": 2, "cell": {"a": 9.738}, "sites": [["In", "16c", 0, 0, 0], ["Ge", "16d", 0.5, 0.5, 0.5], ["O", "8a", 0.125, 0.125, 0.125], ["O", "48f", 0.4214, 0.125, 0.125]], "relaxed_in": "r²SCAN", "starting_structure": "a calculated one from the Materials Project"}, "ground_state": {"method": "r²SCAN", "program": "our DFT code", "energy_above_hull_meV_per_atom": 0, "magnetic_order": "none"}, "notes_on_the_results": {"notes": ["Charges from +2 to −2 were calculated, in a supercell of 88 atoms whose images lie 9.7 Å apart. There, at one mean-value k-point, away from Γ, VASP relaxed 18 defect structures with PBEsol, and then, with r²SCAN, the best at each charge that the defect held. A relaxation stops, often at its first step in the second functional, once it is predicted to gain under 4 meV more in the first or 8 meV in the second, and that gain is counted. One that runs out of steps may have up to 50 meV left. The size correction (after Kumagai and Oba) uses a static permittivity of 19.8.", "VASP then ran HSE06 on three of the defect's structures and on the perfect cell, with the atoms held. Those are the states that were stable in r²SCAN or might become so, and the hybrid hasn't tested any other charge. The valence-band top is the perfect cell's highest level, moved by r²SCAN's step from its k-point to the true top, and the gap of 3.1 eV is HSE06's by our DFT code.", "As the Fermi level rises through the gap, the defect's charge goes from +2 to 0. (+2/0) lies 1.03 eV above the valence-band top and 2.06 eV below the conduction-band bottom. It takes more than one electron at once (negative U), and there the charge +1 lies 0.82 eV higher. No negative state was found to be stable in the gap.", "Counting from the valence-band top, the study from r²SCAN's energies, in the same gap, has (+2/0) at 0.99 eV.", "At a charge of 0, it has 1 O at 1.43 Å. At a charge of +2, it has 2 O at 1.45 to 1.49 Å.", "At a charge of +2, HSE06 leaves a force of 1.5 eV/Å, net of any in the perfect cell, on an atom, so that state might gain up to some tenths of an eV by relaxing.", "HSE06 often makes so wide a gap too narrow, by a few tenths of an eV or, in the widest, by over 2 eV, so levels may lie further from one edge or both than is given, and one just inside the true gap may be missed."]}, "run_times": {"this_property": ["Our DFT code, r²SCAN single point (22 atoms, 4×4×4 k-mesh): 5 s on 4 vCPUs (AMD EPYC 9R45).", "Our DFT code, HSE06 single point with band energies (22 atoms, 4×4×4 k-mesh, bands at 1 k-point): 37 s on 16 vCPUs (AMD EPYC).", "Our DFT code, r²SCAN single point with band energies (22 atoms, 5×5×5 k-mesh, bands at 4 k-points): 7 s on 4 vCPUs (AMD EPYC 9R45).", "Our DFT code, r²SCAN DFPT Γ-point phonons, permittivity and Born charges with their ground state (22 atoms, 4×4×4 k-mesh, further k-points of its own for the field's response): 2.2 min on 4 vCPUs (Intel Xeon).", "pydefect, finite-size charge corrections, 19 runs: 2 to 3 s each on 4 vCPUs (AMD EPYC), summing to 42 s.", "Its runs, timed or not, include those on the perfect crystal, and the semilocal search for the defect's structures."]}}